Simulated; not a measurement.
{"formula": "CaSb4Te7", "space_group": "P-3m1", "property": "phonon spectrum", "method": {"name": "harmonic phonons by finite displacements in r²SCAN+rVV10", "program": "The DFT code for the forces and phonopy 4.13 for the interpolation, with our own scripts for the force constants and sums", "known_error": "In our tests of r²SCAN on insulators without moments, the highest optical frequency at Γ, without any longitudinal shift, was typically 1.3% from the measured one (91 crystals) and the entropy at 298 K 1.2% (62), with nine in ten within about 6 and 4%, but one soft polar mode was 30% too low."}, "notes": ["The force constants are from frozen waves at 4 distinct wavevectors, on a superlattice that is at least 8 Å across.", "The LO–TO splitting is from Born charges and ε∞ found by perturbation theory with r²SCAN.", "The optical frequencies at Γ are without the shift of the longitudinal modes.", "The sums over the modes are given whether or not the crystal survives to each temperature, and leave out anharmonicity and thermal expansion.", "An instability between the calculated wavevectors could be missed, as could a weak one to a uniform strain.", "The Debye temperature is that of a Debye spectrum with the same mean frequency, and can lie far from the usual one, which rests on the sound waves.", "The dispersion's lines are in the reciprocal axes of the conventional cell, and run from Γ up to the wave that doubles the primitive cell. A point with * is interpolated, which is least sure for the lowest branches, and can make a real mode imaginary. At ζ = 0 the longitudinal modes have their shift for that direction. On a superlattice under 10 Å across, a low mode with * can be off by half or more, as one was in our test of HfVGe.", "The values leave out spin–orbit coupling.", "The remaining notes are on the crystal's structure and ground state.", "Without spin–orbit coupling, a narrow gap in r²SCAN+rVV10 of a compound of Sb, Te, Hg or Tl can be too wide as well as too narrow.", "With spin–orbit coupling a gap in r²SCAN+rVV10 is usually too narrow, so it needn't be nearer the real one than the gap without."], "caution": "Some of these results are doubtful; see the notes after them.", "values": {"has_imaginary_modes": false, "highest_frequency_cm-1": 228, "optical_frequencies_at_gamma_cm-1": [16, 16, 24, 31, 31, 46, 46, 47, 62, 62, 67, 74, 74, 84, 84, 96, 103, 103, 107, 107, 109, 109, 113, 113, 115, 119, 158, 163, 163, 171, 171, 176, 213], "highest_longitudinal_frequency_at_gamma_cm-1": 228, "frequencies_at_zone_boundary_cm-1": {"A": [11, 11, 12, 12, 15, 17, 31, 31, 46, 46, 48, 64, 64, 66, 70, 70, 86, 86, 99, 103, 103, 105, 105, 110, 110, 113, 113, 116, 119, 163, 163, 163, 171, 174, 176, 228], "M": [35, 48, 48, 51, 53, 57, 62, 63, 68, 70, 70, 74, 75, 76, 78, 80, 81, 95, 96, 96, 97, 100, 102, 102, 103, 105, 106, 109, 111, 132, 147, 150, 155, 169, 176, 200], "L": [35, 48, 48, 51, 53, 57, 62, 63, 68, 70, 71, 72, 75, 75, 79, 80, 83, 93, 95, 97, 100, 100, 100, 103, 103, 104, 106, 109, 112, 132, 147, 150, 155, 169, 176, 200]}, "dispersion_cm-1": {"(ζ, 0, 0)": {"ζ = 0": [0, 0, 0, 16, 17, 24, 31, 31, 46, 46, 47, 62, 67, 68, 74, 84, 84, 96, 100, 103, 104, 107, 109, 109, 113, 113, 115, 119, 136, 158, 163, 171, 171, 171, 176, 213], "ζ = 1/4*": [34, 40, 44, 45, 48, 49, 53, 53, 62, 63, 64, 71, 73, 82, 84, 87, 89, 93, 97, 98, 98, 102, 103, 103, 106, 125, 128, 131, 134, 145, 151, 151, 157, 166, 172, 187], "ζ = 1/2": [35, 48, 48, 51, 53, 57, 62, 63, 68, 70, 70, 74, 75, 76, 78, 80, 81, 95, 96, 96, 97, 100, 102, 102, 103, 105, 106, 109, 111, 132, 147, 150, 155, 169, 176, 200]}, "(ζ, ζ, 0)": {"ζ = 0": [0, 0, 0, 16, 17, 24, 31, 31, 46, 46, 47, 62, 67, 68, 74, 84, 84, 96, 100, 103, 104, 107, 109, 109, 113, 113, 115, 119, 136, 158, 163, 171, 171, 171, 176, 213], "ζ = 1/3*": [48, 48, 54, 54, 62, 63, 63, 64, 70, 78, 78, 79, 87, 88, 89, 89, 91, 91, 93, 93, 95, 95, 96, 105, 105, 106, 108, 114, 114, 125, 125, 129, 130, 180, 184, 184], "ζ = 1/2": [35, 48, 48, 51, 53, 57, 62, 63, 68, 70, 70, 74, 75, 76, 78, 80, 81, 95, 96, 96, 97, 100, 102, 102, 103, 105, 106, 109, 111, 132, 147, 150, 155, 169, 176, 200]}, "(0, 0, ζ)": {"ζ = 0": [0, 0, 0, 16, 16, 24, 31, 31, 46, 46, 47, 62, 62, 67, 74, 74, 84, 84, 99, 103, 103, 107, 107, 109, 109, 113, 113, 116, 119, 163, 163, 163, 171, 174, 176, 228], "ζ = 1/4*": [6, 6, 8, 15, 15, 22, 31, 31, 46, 46, 48, 63, 63, 66, 72, 72, 86, 86, 99, 103, 103, 106, 106, 110, 110, 113, 113, 116, 119, 163, 163, 163, 171, 174, 176, 228], "ζ = 1/2": [11, 11, 12, 12, 15, 17, 31, 31, 46, 46, 48, 64, 64, 66, 70, 70, 86, 86, 99, 103, 103, 105, 105, 110, 110, 113, 113, 116, 119, 163, 163, 163, 171, 174, 176, 228]}}, "density_of_states": {"bin_width_cm-1": 20, "percent_of_modes": [0, 4, 15, 18, 22, 16, 8, 7, 6, 3, 0, 0]}, "mean_frequency_cm-1": 96, "mean_frequency_by_element_cm-1": {"Ca": 165, "Sb": 90, "Te": 90}, "debye_temperature_of_the_mean_frequency_K": 185, "widest_gap_cm-1": 0, "zero_point_energy_meV_per_atom": 17.9, "vibrational_free_energy_meV_per_atom": {"50 K": 16, "100 K": 8, "200 K": -22, "298 K": -65, "600 K": -241, "1000 K": -534}, "vibrational_entropy_J_per_K_mol_atoms": {"50 K": 8.8, "100 K": 21.2, "200 K": 36.9, "298 K": 46.6, "600 K": 63.8, "1000 K": 76.5}, "isochoric_heat_capacity_J_per_K_mol_atoms": {"50 K": 14.1, "100 K": 21.0, "200 K": 23.8, "298 K": 24.4, "600 K": 24.8, "1000 K": 24.9}, "isochoric_specific_heat_at_298_K_J_per_g_K": 0.206, "mean_on_site_force_constant_N_per_m": {"Ca": 68, "Sb": 70, "Te": 67}, "rms_displacement_along_one_axis_at_298_K_Å": {"Ca": 0.107, "Sb": 0.122, "Te": 0.107}, "rms_displacement_along_one_axis_at_0_K_Å": {"Ca": 0.053, "Sb": 0.044, "Te": 0.041}, "rms_displacement_by_axis_at_298_K_Å": {"Ca": {"c": 0.112, "perpendicular to c": 0.104}, "Sb": {"c": 0.141, "perpendicular to c": 0.111}, "Te": {"c": 0.117, "perpendicular to c": 0.102}}}, "structure": {"cell": {"a": 4.317, "c": 24.433}, "sites": [["Ca", "1a", 0, 0, 0], ["Sb", "2d", "1/3", "2/3", 0.1604], ["Sb", "2d", "1/3", "2/3", 0.4197], ["Te", "1b", 0, 0, 0.5], ["Te", "2c", 0, 0, 0.2282], ["Te", "2d", "1/3", "2/3", 0.6491], ["Te", "2d", "1/3", "2/3", 0.9218]], "relaxed_in": "r²SCAN+rVV10", "starting_structure": "a calculated one, made by putting other elements into a structure from the Materials Project or the Crystallography Open Database and relaxing it with the learned potential PET-OMat"}, "ground_state": {"method": "r²SCAN+rVV10", "program": "dft", "energy_above_hull_meV_per_atom": 21, "magnetic_order": "none"}, "notes_on_the_results": {"notes": ["The zone's boundary is listed only where a wave doubles the cell. The softest mode there has 53% of its kinetic energy on Te and 47% on Sb, and moves the atoms mostly perpendicular to c. Sb moves furthest.", "The spectrum has no gap wider than 6 cm⁻¹.", "The displacements are rough, since they rest on long waves that slide layers, chains or molecules past one another."]}, "run_times": {"this_property": ["r²SCAN+rVV10 single point, 48 runs: from 6 s (12 atoms, 200 k-points) to 2.3 min (24 atoms, 100 k-points) on 16 vCPUs, summing to 48 min.", "r²SCAN DFPT permittivity and Born charges with their ground state (12 atoms, 144 k-points, further k-points of its own for the field's response): 5.8 min on 4 vCPUs (Intel Xeon 6975P-C).", "phonopy, phonon spectrum and thermal properties from given force constants (12 atoms): 5 s on 4 vCPUs (Intel Xeon).", "phonopy, phonon density of states from given force constants (12 atoms): 2 s on 4 vCPUs (Intel Xeon).", "phonopy, phonon dispersion from given force constants (12 atoms): 1 s on 4 vCPUs (Intel Xeon).", "Together these used 13 vCPU-hours."]}}